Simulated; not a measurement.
{"formula": "Li2SrOs2O7", "space_group": "I4/mmm", "property": "altermagnetism and spin splitting", "method": {"name": "r²SCAN", "program": "dft", "known_error": "Its classing of a given order agreed with a second analysis for all 137 antiferromagnets in our tests, so it is as sure as the calculated order and structure."}, "notes": ["The values leave out spin–orbit coupling.", "The remaining notes are on the crystal's structure and ground state.", "With spin–orbit coupling a gap in r²SCAN is usually too narrow, so it needn't be nearer the real one than the gap without.", "The magnetic orders were compared without spin–orbit coupling, which is strong on Os, and can change which is lowest.", "r²SCAN can choose the wrong magnetic order, or give one to a crystal that really has none."], "caution": "The crystal's structure or ground state is in some doubt; see the notes after the results.", "structure": {"cell": {"a": 3.859, "c": 17.935}, "sites": [["Li", "4d", 0, 0.5, 0.25], ["Sr", "2a", 0, 0, 0], ["Os", "4e", 0, 0, 0.3856], ["O", "2b", 0, 0, 0.5], ["O", "4e", 0, 0, 0.281], ["O", "8g", 0, 0.5, 0.108]], "relaxed_in": "r²SCAN", "starting_structure": "a calculated one, made by putting other elements into a structure from the Materials Project or the Crystallography Open Database and relaxing it with the learned potential PET-OMat"}, "values": {"is_altermagnet": false, "largest_spin_moment_within_a_sphere_μB": 1.03}, "ground_state": {"method": "r²SCAN", "program": "dft", "energy_above_hull_meV_per_atom": 32, "magnetic_order": "antiferromagnetic"}, "notes_on_the_results": {"notes": ["In the calculated order, spins are opposed in all of the Os–Os pairs at 3.86 Å and in all at 4.10 Å. The real crystal's pattern can be another.", "It isn't an altermagnet, since a translation takes one spin's atoms to the other's, which makes the two spins' bands the same at every k-point. None of the orders that were searched is one.", "The remaining notes are on the crystal's structure and ground state.", "Without a U, the gap in r²SCAN of a compound with moments on an open d shell can be several times too narrow."]}}